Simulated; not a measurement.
{"formula": "La2Rh3Al9", "space_group": "Cmcm", "property": "optical response and colour of a metal", "method": {"name": "r²SCAN", "program": "dft", "known_error": "In our tests on 21 metals, its reflectance near 633 nm missed the measured one by 4 percentage points in the median, but by 19 to 28 in copper, TiN and AuAl₂, and in an earlier test by 38 in VN."}, "notes": ["The spectrum is that of independent particles, without local fields or spin–orbit coupling. The free electrons' damping isn't calculated, but taken as 0.1 eV. The transitions between bands are smeared by 0.1 eV, and their lifetimes, which would smooth peaks and dips, are left out.", "A reflectance is a flat surface's at normal incidence, and the colour is that of its mirror reflection in daylight. They and ε are means over polarisations. The film is free-standing and has that mean ε, and the sunlight is AM1.5G. The sphere is far smaller than the wavelength, and a value for a range is a mean over photon energy.", "r²SCAN misplaces the f levels of La, so the transitions from or to them are unreliable.", "The lowest plasmon is taken as the first energy at which ε₁ rises through zero with an ε₂ under 2, or under 5 if that zero is sharp. The strongest peak of energy loss can lie far higher. Over 8 eV ε₁ often grazes zero, so the plasmon can be many eV wide, and another zero could have counted. Its energy hasn't been tested against measurement."], "structure": {"cell": {"a": 13.163, "b": 7.738, "c": 9.626}, "sites": [["La", "8g", 0.1611, 0.167, 0.25], ["Rh", "4a", 0, 0, 0], ["Rh", "8e", 0.3293, 0, 0], ["Al", "4c", 0, 0.8658, 0.25], ["Al", "8f", 0, 0.3346, 0.0362], ["Al", "8g", 0.1027, 0.5573, 0.25], ["Al", "16h", 0.1659, 0.1702, 0.5733]], "relaxed_in": "r²SCAN", "starting_structure": "a calculated one from the Materials Project"}, "values": {"unscreened_plasma_energy_of_free_electrons_eV": 2.8, "least_unscreened_plasma_energy_over_polarisations_eV": 2.1, "polarisation_of_plasmon_and_onset": "along a", "lowest_plasmon_eV": 15.53, "interband_onset_eV": null, "reflectance_percent": {"450 nm": 53, "550 nm": 54, "633 nm": 53, "650 nm": 52}, "permittivity_at_633_nm": {"ε1": 13, "ε2": 25}, "interband_ε2": {"0.5 eV": 40, "0.75 eV": 21, "1 eV": 10, "1.25 eV": 13, "1.5 eV": 19, "2 eV": 25, "3 eV": 19, "5 eV": 10}, "colour_CIELAB": {"L*": 78, "a*": 0, "b*": 0, "C*": 0}, "sunlight_absorbed_by_an_opaque_piece_percent": 49, "daylight_through_a_10_nm_film_percent": 18, "width_of_hyperbolic_range_eV": 0.0, "absorption_of_a_small_sphere_in_water_um2_per_um3": {"400 to 700 nm": 10, "700 to 1350 nm": 4.4}, "mean_interband_ε2_from_800_to_2500_nm": 18}, "ground_state": {"method": "r²SCAN", "program": "dft", "energy_above_hull_meV_per_atom": 0, "magnetic_order": "none"}, "notes_on_the_results": {"notes": ["The free electrons' plasma energy is 2.80 eV (3.3 along a, 2.9 along b and 2.1 along c). The plasmon is given for light polarised along a, where the crystal conducts best. That polarisation's ε₁ first rises through zero at 1.01 eV, but with an ε₂ of 11 that is too damped to count as a plasmon. The lowest zero that is sharp, or has little loss, is the plasmon at 15.53 eV.", "Up to 8 eV, the mean ε₂ of the transitions between bands has a local peak of 26 at 2.1 eV. For light polarised along a, the ε₂ of the transitions between bands is already over 1 at 0.3 eV, the lowest energy that is looked at, so no onset is given. A clear window, in which it stays under 1 just above the plasmon, is looked for only where the plasmon lies under 5 eV.", "At 633 nm, depending on the polarisation, it reflects 54% along a, 52% along b and 52% along c, a contrast of 2 points.", "Between 0.5 and 5 eV, a small sphere of it in water absorbs with its most prominent peak at 1.00 eV, where its cross-section for each volume is 6.6 μm² per μm³ and ε is 0.01 + 11i for the polarisation that absorbs most. By 5 eV that cross-section has risen further, to 50. The sphere's plasmon needs ε₁ near −3.5 and a small ε₂.", "From 4.47 eV to 5.17 eV, ε₁ is negative for one polarisation and positive for another, and that is the widest of several such stretches. But to count as hyperbolic it has to be larger in size than ε₂ in both, and no such range is 0.05 eV wide. Within that stretch it comes nearest at 4.84 eV, where ε is −2.3 + 10i along a, −2.8 + 11i along b and 1.3 + 10i along c."]}, "run_times": {"this_property": ["r²SCAN single point with independent-particle optics (28 atoms, 144 k-points, 72-point k-mesh for the optics, 324 bands, k·p interpolation between the k-points): 1.9 min on 16 vCPUs (AMD EPYC)."]}}